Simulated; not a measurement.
{"formula": "Mg23Ga6", "space_group": "Fm-3m", "property": "Bader charges", "method": {"name": "r²SCAN, with Bader's analysis of the density", "program": "our DFT code", "known_error": "In our tests on over 100 crystals, our DFT code's and VASP's mean charges of an element differed by 0.01 e in the median, and by about 0.3 e at most, in perchlorates, where our DFT code's match a calculation with all the electrons."}, "notes": ["Sites are numbered by element in the order of the structure's list, and are given only where an element's atoms differ by 0.05 e or more.", "A Bader charge is not an oxidation state: in a salt it's usually smaller, and in an alloy it also counts how the atoms share the space.", "Our own script averages the atoms' charges, and gives any maximum of the density on a bond between two like atoms of a non-metal or metalloid to those atoms.", "Electrons between the atoms, as in an electride, count as an atom's unless the density has a maximum there."], "structure": {"cell": {"a": 13.666}, "sites": [["Mg", "4a", 0, 0, 0], ["Mg", "8c", 0.25, 0.25, 0.25], ["Mg", "32f", 0.3795, 0.3795, 0.3795], ["Mg", "48h", 0, 0.173, 0.173], ["Ga", "24e", 0.268, 0, 0]], "relaxed_in": "r²SCAN", "starting_structure": "a calculated one from the Alexandria database"}, "values": {"mean_charges_e": {"Mg": 0.98, "Ga": -3.76}, "charges_of_unlike_sites_e": {"Mg1": 1.07, "Mg2": -0.28, "Mg3": 1.27, "Mg4": 0.99}, "mean_basin_volumes_Å3": {"Mg": 13.8, "Ga": 53.5}}, "ground_state": {"method": "r²SCAN", "program": "our DFT code", "energy_above_hull_meV_per_atom": 58, "magnetic_order": "none"}, "run_times": {"this_property": ["Our DFT code, r²SCAN single point with Bader charges (29 atoms, 5×5×5 k-mesh): 20 s on 16 vCPUs (Intel Xeon)."]}}